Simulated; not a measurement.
{"formula": "Ag2Zn4Al3", "space_group": "C2/m", "property": "Bader charges", "method": {"name": "r²SCAN, with Bader's analysis of the density", "program": "our DFT code", "known_error": "In our tests on over 100 crystals, our DFT code's and VASP's mean charges of an element differed by 0.01 e in the median, and by about 0.3 e at most, in perchlorates, where our DFT code's match a calculation with all the electrons."}, "notes": ["Sites are numbered by element in the order of the structure's list, and are given only where an element's atoms differ by 0.05 e or more.", "A Bader charge is not an oxidation state: in a salt it's usually smaller, and in an alloy it also counts how the atoms share the space.", "Our own script averages the atoms' charges, and gives any maximum of the density on a bond between two like atoms of a non-metal or metalloid to those atoms.", "Electrons between the atoms, as in an electride, count as an atom's unless the density has a maximum there."], "values": {"mean_charges_e": {"Ag": -0.41, "Zn": -0.36, "Al": 0.76}, "charges_of_unlike_sites_e": {"Zn1": -0.18, "Zn2": -0.54, "Al1": 0.84, "Al2": 0.72}, "mean_basin_volumes_Å3": {"Ag": 19.3, "Zn": 16.4, "Al": 12.5}}, "structure": {"cell": {"a": 14.586, "b": 2.924, "c": 6.696, "beta": 97.51}, "sites": [["Ag", "4i", 0.3331, 0, 0.9474], ["Zn", "4i", 0.28, 0, 0.3425], ["Zn", "4i", 0.45, 0, 0.3047], ["Al", "2a", 0, 0, 0], ["Al", "4i", 0.1044, 0, 0.3845]], "relaxed_in": "r²SCAN", "starting_structure": "a calculated one from the Alexandria database"}, "ground_state": {"method": "r²SCAN", "program": "our DFT code", "energy_above_hull_meV_per_atom": 59, "magnetic_order": "none"}, "run_times": {"this_property": ["Our DFT code, r²SCAN single point with Bader charges (9 atoms, 756 k-points): 14 s on 16 vCPUs (AMD EPYC)."]}}